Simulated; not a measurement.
{"formula": "LiPdGaF6", "space_group": "P-31c", "property": "Bader charges", "method": {"name": "r²SCAN, with Bader's analysis of the density", "program": "our DFT code", "known_error": "In our tests on over 100 crystals, our DFT code's and VASP's mean charges of an element differed by 0.01 e in the median, and by about 0.3 e at most, in perchlorates, where our DFT code's match a calculation with all the electrons."}, "notes": ["A Bader charge is not an oxidation state: in a salt it's usually smaller, and in an alloy it also counts how the atoms share the space.", "Our own script averages the atoms' charges, and gives any maximum of the density on a bond between two like atoms of a non-metal or metalloid to those atoms.", "The remaining notes are on the crystal's structure and ground state.", "r²SCAN can choose the wrong magnetic order, or give one to a crystal that really has none."], "caution": "The crystal's structure or ground state is in some doubt; see the notes after the results.", "structure": {"cell": {"a": 5.056, "c": 9.228}, "sites": [["Li", "2c", "1/3", "2/3", 0.25], ["Pd", "2b", 0, 0, 0], ["Ga", "2d", "2/3", "1/3", 0.25], ["F", "12i", 0.0149, 0.3622, 0.6364]], "relaxed_in": "r²SCAN", "starting_structure": "a calculated one from the Materials Project"}, "values": {"mean_charges_e": {"Li": 0.92, "Pd": 1.39, "Ga": 2.2, "F": -0.75}, "mean_basin_volumes_Å3": {"Li": 2.8, "Pd": 14.8, "Ga": 6.4, "F": 13.0}}, "ground_state": {"method": "r²SCAN", "program": "our DFT code", "energy_above_hull_meV_per_atom": 0, "magnetic_order": "antiferromagnetic"}, "notes_on_the_results": {"notes": ["The remaining notes are on the crystal's structure and ground state.", "Without a U, the gap in r²SCAN of a compound with moments on an open d shell can be several times too narrow."]}, "run_times": {"this_property": ["Our DFT code, r²SCAN single point with Bader charges (18 atoms, 256 k-points, spin-polarised): 18 s on 16 vCPUs (AMD EPYC)."]}}